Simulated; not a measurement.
{"formula": "CsPtF6", "space_group": "R-3m", "property": "band gap", "method": {"name": "HSE06, without phonons or spin–orbit coupling", "program": "dft", "known_error": "In our one test on a magnet of a 4d or 5d metal HSE06's gap was about 2 eV wider than the measured one, and in 44 magnetic insulators of 3d metals it missed by 0.7 eV on average."}, "notes": ["The least direct gap is taken within one spin.", "HSE06 with spin–orbit coupling isn't set up here for magnets.", "Spin–orbit coupling, which is left out, may change this gap.", "Coordinates of k are in the reciprocal axes of the conventional cell.", "The remaining notes are on the crystal's structure and ground state.", "The ground state's two gaps alone don't show whether spin–orbit coupling has inverted the bands.", "Without a U, r²SCAN can turn an insulating oxide or halide with moments into a metal.", "The magnetic orders were compared without spin–orbit coupling, which is strong on Pt, and can change which is lowest.", "r²SCAN can give a metal moments that are too large, or that the real one lacks, and can choose the wrong order."], "caution": "The crystal's structure or ground state is in some doubt; see the notes after the results.", "structure": {"cell": {"a": 5.738, "c": 15.661}, "sites": [["Cs", "3a", 0, 0, 0], ["Pt", "3b", 0, 0, 0.5], ["F", "18h", 0.1548, 0.8452, 0.4291]], "relaxed_in": "r²SCAN", "starting_structure": "a calculated one from the Alexandria database"}, "values": {"band_gap_eV": 1.43, "gap_type": "indirect", "valence_top_at": "zone-boundary point k = (0.5, 0, 0.5)", "conduction_bottom_at": "Γ", "least_direct_gap_eV": 1.67, "least_direct_gap_at": "zone-boundary point k = (0.5, 0, 0.5)", "band_gap_with_spin_orbit_eV": null, "sizes_of_the_largest_moments_within_atomic_spheres_μB": {"Pt": 0.45}}, "ground_state": {"method": "r²SCAN", "program": "dft", "energy_above_hull_meV_per_atom": 7, "band_gap_eV": 0.0, "band_gap_with_spin_orbit_eV": 0.11, "magnetic_order": "ferromagnetic", "kind_of_order_is_decided_in_this_method": false}, "notes_on_the_results": {"notes": ["Both edges belong to the minority spin.", "The structure was relaxed as a metal's, since r²SCAN leaves it no gap.", "The remaining notes are on the crystal's structure and ground state.", "The crystal lies 7 meV per atom above another structure of this formula, one from Alexandria in space group R-3m too but with its atoms arranged differently.", "The magnetic order is undecided, since the lowest states are too close to rank with confidence.", "The Pt ions lie on a symmetry axis and, by a rough count from the net moment, may have their d level partly filled. Uniform strains that split it led to no clearly lower state, but no run started from a Jahn–Teller distortion that alternates from ion to ion. So r²SCAN could have missed a gap that needs such a distortion, or an order of the orbitals or charges.", "Spin–orbit coupling takes the ground state's largest spin moment from 0.40 to 0.21 μB."]}, "run_times": {"this_property": ["HSE06 single point with band energies, 2 runs (8 atoms, 100 k-points, spin-polarised): 17 s (bands at 2 k-points) and 57 s (bands at 5 k-points) on 16 vCPUs."]}}